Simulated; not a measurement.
{"formula": "ScAlCO", "space_group": "P6_3mc", "property": "point defect", "of": {"defect": "Zr on Sc's site"}, "method": {"name": "r²SCAN supercell at one k-point, searched from several starting structures in PBEsol, relaxed in VASP, given its energies by single points in our DFT code, corrected for its size, and set against HSE06's band edges", "program": "VASP 6.6.1 for the supercells' structures, with our DFT code for their energies, our DFT code for the band edges and the permittivity, and pydefect 0.10.1 for the correction", "known_error": "Twenty donors' levels were 0.15 eV from measured ones on average, but the seven deeper than 0.1 eV were 0.4 off and the worst 1.4; formation energies were 0.5 eV off for Schottky and Frenkel pairs, nearly all in halides, and a like calculation of neutral oxygen vacancies was 0.8 eV off. All those tests but the oxygen vacancies' had VASP's energies for the supercells, and not our DFT code's. The cells weren't relaxed again in our DFT code, which would usually change the energies only slightly. A capture's relaxation and emission peak are more sensitive to that."}, "notes": ["Charges from +1 to −3 were calculated, in a supercell of 72 atoms whose images lie 9.7 Å apart. There, at one mean-value k-point, away from Γ, VASP relaxed 18 defect structures with PBEsol, and then, with r²SCAN, the best at each charge that the defect held. A relaxation stops, often at its first step in the second functional, once it is predicted to gain under 4 meV more in the first or 8 meV in the second, and that gain is counted. One that runs out of steps may have up to 50 meV left. The size correction (after Kumagai and Oba) uses a static permittivity of 13 to 22 by axis.", "Only the nearest neighbours are listed, so longer bonds may be left out.", "The remaining notes are on the crystal's structure and ground state.", "The gap in r²SCAN is typically 20 to 30% too narrow, by our tests."], "caution": "Some of these results are doubtful; see the notes after them.", "values": {"host_band_gap_eV": 2.17, "stable_charges": [1, 0], "further_charges_may_be_stable": true, "transition_levels": [{"charges": "+1/0", "above_valence_band_eV": 1.82, "below_conduction_band_eV": 0.35}], "formation_energy_with_fermi_level_at_valence_band_top_eV": {"+1": -0.66, "0": 1.16}, "formation_energy_with_fermi_level_in_mid_gap_eV": 0.43, "growth_for_these_energies": {"favours_the_defect": "most", "chemical_potentials_from_elements_at_0_K_eV": {"Zr": -1.51, "Sc": -1.65}, "in_equilibrium_with": ["solid Al₂O₃ from the Materials Project", "solid ZrAl₃ from the Materials Project", "solid ZrC from the Materials Project", "solid Zr₄Al₃C₆ from the Materials Project"]}, "unpaired_electrons": {"+1": 0, "0": 1}, "capture_of_a_carrier": {"charge_before": 0, "captures": "hole", "zero_phonon_line_eV": 1.82, "relaxation_energy_eV": 0.24, "mean_phonon_energy_meV": null, "huang_rhys_factor": null, "classical_barrier_to_nonradiative_capture_eV": null, "emission_peak_if_radiative_eV": 1.58, "emission_width_at_300_K_eV": 0.26}}, "structure": {"cell": {"a": 3.245, "c": 10.177}, "sites": [["Sc", "2b", "1/3", "2/3", 0], ["Al", "2a", 0, 0, 0.2167], ["C", "2b", "1/3", "2/3", 0.6381], ["O", "2a", 0, 0, 0.3932]], "relaxed_in": "r²SCAN", "starting_structure": "a calculated one from the Materials Project"}, "ground_state": {"method": "r²SCAN", "program": "our DFT code", "energy_above_hull_meV_per_atom": 0, "magnetic_order": "none"}, "notes_on_the_results": {"notes": ["Aligned by the mean electrostatic potential, HSE06's valence-band top lies 0.36 eV below r²SCAN's, and its conduction-band bottom 0.29 eV above r²SCAN's, whose gap is 1.52 eV with the supercell's settings. Unless it is said below, a deep level stays put while those edges move, so its depth changes by that edge's shift.", "The formation energies and levels are from single points in our DFT code with r²SCAN, at the same k-point, on the structures that VASP relaxed: the perfect cell's and the defect's at charges of +1, 0, −1 and −3, and also as the trapped electron distorts it. The elements' energies are our DFT code's too, as the chemical potentials are. The structures, the spins, the orbitals that decide which states count and the relaxation that follows a capture are VASP's. So are r²SCAN's own gap and band edges above.", "No negative state was found to be stable in the gap (though the crossing (0/−1) lies only 0.19 eV inside the conduction band).", "At a charge of +1, it has 3 O at 2.20 Å and 3 C at 2.27 Å, where Sc had 3 O at 2.17 Å and 3 C at 2.34 Å. At a charge of 0, with one unpaired electron and 47% of the atoms' spin on one Zr and two Sc, it has 3 O at 2.19 to 2.23 Å and 3 C at 2.29 Å, where Sc had 3 O at 2.17 Å and 3 C at 2.34 Å.", "At a charge of 0 the defect can capture a hole from the valence-band top, which frees 1.82 eV. The atoms then move, by 0.5 amu^½ Å in mass-weighted distance, and give 0.24 eV to phonons, so the emission peaks at 1.58 eV. Of that relaxation, 0.16 eV is the correction for the cell's size, mostly for the ions' polarisation beyond it. The motion and its forces are only those within the cell. They relax too little within the cell for the phonons' energy to be told from noise, but by a classical estimate the band is 0.26 eV wide at half its height at 300 K. As it came, that energy is 82 meV, for a Huang–Rhys factor of 2.9, which is only for information. The two states' parabolas cross 2.6 eV up, which is the classical barrier to capture without light. Any error in HSE06's gap passes into these energies. This isn't the light of a transition within Zr's own d or f shells, which wasn't calculated. With so little relaxation the barrier can't be told from noise either. In our tests in GaN, this method's emission peaks were 0.15 to 0.9 eV too low.", "Where Zr has a partly filled d or f shell, its levels are less sure, since r²SCAN misplaces such a shell. At a charge of −1 the extra electrons spread widely from each of the search's usual starting structures that settled in PBEsol, whose conduction band lies too low. So four distorted starting structures were relaxed again at a k-point where that band lies 0.30 eV higher. None gave a settled structure with those electrons localised in the gap. A DX centre isn't ruled out.", "These numbers aren't settled, and are only for information. With the Fermi level at the valence-band top, the formation energy came out at 3.53 eV at a charge of −1.", "With the Fermi level at the valence-band top, the formation energy is 9.00 eV at a charge of −3. By these runs that charge is never stable, and in a larger cell the defect may not keep it.", "O₂ is taken as no richer than at 1000 K and 1 bar, and all else is at 0 K. With the Fermi level less than 0.66 eV above the valence-band top its energy is below zero, so it would form until it had pushed the Fermi level back."]}, "run_times": {"this_property": ["Our DFT code, r²SCAN single point, 7 runs: from 4 s (8 atoms, 147 k-points) to 1.8 min (72 atoms, 1 k-point, spin-polarised) on 4 vCPUs (Intel Xeon), summing to 6.0 min.", "Our DFT code, HSE06 single point with band energies (8 atoms, 147 k-points, bands at 2 k-points): 23 s on 16 vCPUs (AMD EPYC).", "Our DFT code, r²SCAN single point with band energies (8 atoms, 243 k-points, bands at 4 k-points): 5 s on 4 vCPUs (AMD EPYC).", "Our DFT code, r²SCAN DFPT Γ-point phonons, permittivity and Born charges with their ground state (8 atoms, 243 k-points, 576-point k-mesh for the density and further k-points of its own for the field's response): 21 s on 16 vCPUs (AMD EPYC).", "pydefect, finite-size charge corrections, 26 runs: 2 to 4 s each on 4 vCPUs, summing to 73 s.", "Our DFT code, r²SCAN single point with band energies (8 atoms, 243 k-points, bands at 19 k-points): 13 s on 4 vCPUs (Intel Xeon).", "Its runs, timed or not, include those on the perfect crystal, and any on an element, but not those behind its hull of competing phases."]}}